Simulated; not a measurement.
{"material": "amorphous Zr₄₈Ta₂₅Si₁₆Y₁₁ oxide", "nominal_atomic_percent": {"O": 67.43, "Si": 5.21, "Ta": 8.14, "Y": 3.58, "Zr": 15.64}, "how_its_cells_were_made": "The learned potential PET-MAD-S 1.6 cooled 6 melts of about 101 atoms (starting temperature 3800 to 4500 K) at 83 to 99 K/ps, with its pressure corrected to DFT's, to 45% of their starting temperature, and then to 300 K in a few ps. VASP, in r²SCAN+rVV10 without spin, then relaxed each glass's atoms and volume at 0 K. Springs kept the hot anions from pairing. So fast a quench leaves more disorder than a real glass has, and the composition may really crystallise or unmix.", "cell": "Number 6 of 6. One cell's values scatter about the glass's.", "atoms_in_the_cell": {"O": 69, "Si": 5, "Ta": 9, "Y": 3, "Zr": 16}, "structure": {"method": "A learned potential's quench, last relaxed in r²SCAN+rVV10 by our DFT code.", "cubic_cell_side_angstrom": 10.924, "positions_angstrom": {"O": [[1.82, 0.2, 2.42], [5.46, 5.39, 0.01], [7.18, 2.86, 5.04], [5.61, 6.27, 3.49], [10.7, 3.23, 8.85], [2.84, 2.03, 0.54], [5.24, 2.49, 10.67], [10.88, 2.0, 4.1], [8.9, 6.29, 7.5], [1.79, 7.88, 9.14], [1.02, 3.29, 1.85], [2.97, 10.87, 8.13], [9.73, 8.94, 7.31], [2.79, 6.01, 7.39], [4.1, 7.07, 9.37], [5.94, 0.17, 6.25], [5.62, 5.59, 7.09], [10.04, 10.83, 2.11], [4.39, 9.56, 9.75], [0.38, 7.04, 3.32], [2.21, 10.13, 10.81], [5.3, 2.78, 7.26], [0.15, 0.8, 10.71], [7.69, 2.14, 9.69], [10.39, 5.96, 0.73], [8.38, 9.2, 0.75], [2.72, 9.58, 4.36], [6.36, 9.39, 2.21], [8.64, 4.98, 9.96], [7.48, 9.49, 9.21], [0.5, 1.09, 6.45], [4.4, 10.87, 1.08], [3.32, 8.31, 2.11], [4.63, 0.54, 3.6], [8.44, 9.02, 3.83], [7.43, 8.87, 6.48], [7.06, 0.78, 0.94], [1.0, 4.52, 4.03], [0.18, 8.62, 0.91], [4.92, 8.66, 7.0], [7.26, 3.46, 1.09], [4.48, 4.4, 4.96], [0.25, 6.76, 5.89], [5.72, 0.51, 9.3], [2.23, 2.0, 9.16], [2.47, 2.23, 3.72], [0.45, 5.7, 8.7], [6.8, 6.95, 9.1], [3.04, 0.83, 5.81], [8.04, 3.48, 7.54], [8.57, 0.82, 6.79], [9.59, 7.79, 9.52], [8.11, 6.67, 1.52], [4.71, 2.86, 2.24], [3.11, 6.63, 4.41], [5.56, 7.96, 0.3], [3.54, 5.07, 2.35], [3.76, 4.46, 9.1], [8.55, 0.6, 4.24], [5.73, 8.86, 4.6], [2.38, 6.63, 0.25], [0.07, 9.74, 4.83], [1.73, 8.64, 6.71], [9.64, 4.21, 5.8], [8.21, 6.41, 4.54], [9.39, 4.55, 2.87], [2.66, 3.26, 6.69], [2.01, 4.39, 10.73], [9.86, 3.17, 0.5]], "Si": [[4.17, 5.55, 3.8], [5.93, 9.49, 6.09], [5.55, 6.76, 10.11], [1.02, 3.03, 3.43], [6.83, 2.21, 0.12]], "Ta": [[0.63, 10.5, 1.05], [2.29, 5.84, 9.37], [9.53, 7.69, 0.47], [4.07, 4.61, 7.2], [2.08, 1.58, 7.29], [3.58, 1.43, 2.2], [9.42, 4.52, 8.39], [8.85, 4.54, 1.08], [8.08, 8.06, 8.2]], "Y": [[4.93, 2.09, 5.16], [7.22, 4.92, 5.87], [1.36, 5.59, 1.91]], "Zr": [[7.17, 7.48, 3.17], [3.27, 8.41, 0.18], [0.76, 2.72, 10.62], [6.31, 9.91, 10.82], [1.45, 0.3, 4.6], [8.15, 10.61, 2.47], [6.87, 1.6, 7.94], [4.12, 4.03, 0.52], [3.73, 0.67, 9.97], [10.17, 5.65, 4.47], [4.48, 9.51, 3.15], [1.6, 7.9, 4.72], [0.24, 7.56, 7.72], [9.12, 9.97, 5.55], [3.29, 8.87, 8.0], [9.05, 2.25, 5.43]]}}, "density": {"method": "The volume that VASP's r²SCAN+rVV10 gave after the learned potential's quench.", "known_error": "It was 4% from the measured density (root mean square) in 45 oxide glasses and dense films.", "g_per_cm3": 5.86}, "thermal_conductivity": {"method": "Calculated by the harmonic theory of Allen and Feldman, in r²SCAN+rVV10 without spin, by our plane-wave PAW DFT code. That relaxed the cell's atoms again at its volume, to 0.003 eV/Å, and found its force constants by perturbation theory, at 500 eV and Γ. They were interpolated to 4×4×4 wavevectors, with the long-ranged forces of the Born charges. A mode's diffusivity sums its couplings to the others by the heat flux, and we gave that sum's delta function a Gaussian's standard deviation of 1.1 meV, which is four spacings of the lower half of the modes. The modes have Bose–Einstein statistics, and the structure is frozen at every temperature. Anharmonicity, the long free paths of sound waves, any electrons' heat and a film's interfaces are left out.", "known_error": "It usually reads low, and it failed its check on films. For about 55 bulk oxide glasses at room temperature, it gave a median 0.8 of the measured value, and 0.65 to 1.1 for eight in ten. About a quarter of those were measured as diffusivities, which we multiplied by our own heat capacities. For 19 oxide and nitride films the median was 0.8 too, but that range was 0.5 to 1.6, and it predicted the changes between one laboratory's films no better than assuming none. In–Zn and In–Ga–Zn oxides read 0.45 to 0.75, and no oxide of Hf or Zr could be checked. Other temperatures are nearly unchecked, and the cold values can be much lower still, as Si₃N₄'s was at 100 K.", "at_300_k_w_per_m_k": 0.864, "along_x_y_and_z_at_300_k_w_per_m_k": [0.824, 0.876, 0.892], "by_temperature_w_per_m_k": {"100 K": 0.427, "150 K": 0.594, "200 K": 0.714, "250 K": 0.801, "300 K": 0.864, "400 K": 0.944, "500 K": 0.989, "600 K": 1.02}}, "dielectric_response": {"method": "Perturbation theory in r²SCAN+rVV10 by our DFT code, on a shifted 2×2×2 mesh, with the ions' part from the harmonic modes at Γ. One soft mode can dominate that part in a cell.", "known_error": "These weren't themselves checked against measurements. In 356 oxide cells both constants were a median 2% above those of a method in VASP, whose static constant erred by about 25% against measured oxides. That one was 1.6 to 1.8 times too high for five of nine films with much La or Zr, and only 0.4 to 0.6 of the four highest measured constants, those of Nb₂O₅, SrTa₂O₆, LaLuO₃ and a bismuth borate.", "electronic_dielectric_constant": 4.2, "static_dielectric_constant": 23.5, "mean_born_charges_e": {"O": -2.4, "Si": 3.78, "Ta": 5.75, "Y": 3.98, "Zr": 5.18}}, "run_times": ["r²SCAN+rVV10 relaxation, perturbation theory with a field and Allen–Feldman sums in our DFT code (102 atoms): 533 s on 16 vCPUs (AMD EPYC)."]}